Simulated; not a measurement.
{"formula": "MnCuAuZn", "space_group": "F-43m", "property": "plasma frequency and Fermi velocity", "method": {"name": "r²SCAN", "program": "The DFT code and BoltzTraP2 26.3.1", "known_error": "In our tests on 28 metals, its plasma frequencies missed the measured ones by 13% in the median and were mostly too high, most of all in the magnets Fe and FeSn, at 1.7 and 2.6 times the measured."}, "notes": ["BoltzTraP2 interpolated the bands from 120 irreducible k-points. The sums over the Fermi surface are at 300 K, without spin–orbit coupling. The plasma frequency is Drude's, unscreened. All electrons are taken to have one mean free path λ, which isn't calculated. Correlations that make electrons heavier are left out.", "These are the figures of the magnetic order that is given, and can change much with that order.", "The remaining notes are on the crystal's structure and ground state.", "r²SCAN can give a metal moments that are too large, or that the real one lacks, and can choose the wrong order."], "structure": {"cell": {"a": 6.115}, "sites": [["Mn", "4a", 0, 0, 0], ["Cu", "4c", 0.25, 0.25, 0.25], ["Au", "4b", 0.5, 0.5, 0.5], ["Zn", "4d", 0.75, 0.75, 0.75]], "relaxed_in": "r²SCAN", "starting_structure": "a calculated one from the Open Quantum Materials Database"}, "values": {"plasma_frequency_eV": 7.53, "rms_fermi_velocity_1e5_m_per_s": 9.43, "resistivity_times_mean_free_path_1e-16_ohm_m2": 8.99, "spin_polarisation_of_current_percent": 46}, "ground_state": {"method": "r²SCAN", "program": "dft", "energy_above_hull_meV_per_atom": 74, "magnetic_order": "ferromagnetic"}, "notes_on_the_results": {"notes": ["The mean plasma frequency is 6.43 eV for the majority spin and 3.91 eV for the minority spin, which add in squares. In these sums the two spins have 0.14 and 0.21 states per eV and atom, with root-mean-square velocities of 12.9 and 6.27 × 10⁵ m/s. With one relaxation time, the current's spin polarisation is 46%, in favour of the majority spin."]}, "run_times": {"this_property": ["r²SCAN single point with band energies, 3 runs (4 atoms, 15×15×15 k-mesh, spin-polarised): from 26 s (bands at 56 k-points) to 77 s (bands at 320 k-points) on 4 vCPUs (Intel Xeon), summing to 2.2 min.", "BoltzTraP2, band interpolation and Boltzmann transport, 2 runs (4 atoms, 7 bands): 10 s (56 irreducible k-points) and 10 s (120 irreducible k-points) on 4 vCPUs (AMD EPYC).", "Together these used 10 vCPU-minutes."]}}